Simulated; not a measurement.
{"formula": "MgZr3N", "space_group": "C2/m", "property": "Bader charges", "method": {"name": "r²SCAN, with Bader's analysis of the density", "program": "our DFT code", "known_error": "In our tests on over 100 crystals, our DFT code's and VASP's mean charges of an element differed by 0.01 e in the median, and by about 0.3 e at most, in perchlorates, where our DFT code's match a calculation with all the electrons."}, "notes": ["Sites are numbered by element in the order of the structure's list, and are given only where an element's atoms differ by 0.05 e or more.", "A Bader charge is not an oxidation state: in a salt it's usually smaller, and in an alloy it also counts how the atoms share the space.", "Our own script averages the atoms' charges, and gives any maximum of the density on a bond between two like atoms of a non-metal or metalloid to those atoms.", "Electrons between the atoms, as in an electride, count as an atom's unless the density has a maximum there."], "caution": "The crystal's structure or ground state is in some doubt; see the notes after the results.", "values": {"mean_charges_e": {"Mg": 1.01, "Zr": 0.33, "N": -2.0}, "charges_of_unlike_sites_e": {"Zr1": 0.89, "Zr2": -0.6, "Zr3": 0.7}, "mean_basin_volumes_Å3": {"Mg": 10.0, "Zr": 23.5, "N": 12.7}}, "structure": {"cell": {"a": 10.58, "b": 4.708, "c": 8.161, "beta": 113.34}, "sites": [["Mg", "4i", 0.1108, 0, 0.4404], ["Zr", "4i", 0.1439, 0, 0.9358], ["Zr", "4i", 0.353, 0, 0.3276], ["Zr", "4i", 0.3928, 0, 0.8088], ["N", "4i", 0.3789, 0, 0.0742]], "relaxed_in": "r²SCAN", "starting_structure": "a calculated one from the Alexandria database"}, "ground_state": {"method": "r²SCAN", "program": "our DFT code", "energy_above_hull_meV_per_atom": 64, "magnetic_order": "none"}, "notes_on_the_results": {"notes": ["The remaining notes are on the crystal's structure and ground state.", "Another structure of this formula, one built by analogy with a form of Zr₃ZnN, in space group Cmcm, lies 30 meV per atom below the crystal."]}, "run_times": {"this_property": ["Our DFT code, r²SCAN single point with Bader charges (10 atoms, 480 k-points): 21 s on 16 vCPUs (AMD EPYC)."]}}